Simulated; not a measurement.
{"formula": "LaZn", "space_group": "Pm-3m", "property": "surface energy and work function", "of": {"face": "(1 1 1)", "termination": "half a plane of Zn, with La at 1.08 Å beneath it as cut"}, "method": {"name": "r²SCAN on a slab", "program": "dft", "known_error": "In our r²SCAN tests, work functions were 0.2 eV too low on average and up to 0.7 (37 faces of 16 crystals), and five elements' mean surface energies within 21% of measurement; compounds' are untested."}, "notes": ["The surface stress is rough: in our test on one face of a metal, it went from 0.8 to 1.9 N/m with the mesh and the thickness.", "The cut leaves half of one plane on each side, and a face that ends in a whole plane can have very different values.", "The cut breaks 24.6 La–Zn (3.25 Å) and 12.3 La–La (3.75 Å) bonds per nm², for the two new faces together.", "The slab is bare and stoichiometric. A learned potential (PET-OMat) chose its cut and starting positions, from which r²SCAN relaxed it. A reconstruction may have been missed, and no other thickness was tried."], "structure": {"cell": {"a": 3.753}, "sites": [["La", "1a", 0, 0, 0], ["Zn", "1b", 0.5, 0.5, 0.5]], "relaxed_in": "r²SCAN", "starting_structure": "a measured one from the Crystallography Open Database", "slab": {"atoms": 28, "thickness_A": 15.2, "surface_cell": {"a": 5.31, "b": 9.19, "gamma": 90.0}}}, "values": {"surface_energy_J_per_m2": 0.98, "work_function_eV": 2.89, "tensile_surface_stress_averaged_over_directions_N_per_m": 1.1, "outer_atoms_move_out_from_slab_middle_A": {"Zn": -0.46}}, "ground_state": {"method": "r²SCAN", "program": "dft", "energy_above_hull_meV_per_atom": 0, "magnetic_order": "none"}, "notes_on_the_results": {"notes": ["Another cut of this face gives 1.01 J/m², as the mean of its two sides."]}, "run_times": {"this_property": ["The learned potential PET-OMat, first guess at the structure, which DFT may not use (2 atoms): 8 s on 4 vCPUs (AMD EPYC).", "The learned potential PET-OMat, screening and relaxations of candidate slabs, 3 runs (at most 112 atoms): from 15 s (1 face) to 55 s (8 faces) on 16 vCPUs (AMD EPYC), summing to 86 s.", "r²SCAN relaxation in a fixed cell, 3 runs (cell with vacuum): from 14 s (12 atoms, 70 k-points, 4 steps) to 37 s (28 atoms, 28 k-points, 4 steps) on 16 vCPUs, summing to 78 s.", "r²SCAN relaxation in a fixed cell (8 atoms, 100 k-points, cell with vacuum, 4 steps): 24 s on 4 vCPUs (AMD EPYC).", "r²SCAN single point, 3 runs (cell with vacuum): from 22 s (14 atoms, 121 k-points) to 50 s (28 atoms, 66 k-points) on 16 vCPUs, summing to 1.8 min.", "r²SCAN single point, 5 runs: from 11 s (2 atoms, 4,050 k-points) to 50 s (4 atoms, 1,980 k-points) on 4 vCPUs (AMD EPYC), summing to 2.1 min.", "Together these used 83 vCPU-minutes.", "These runs were for 4 cuts of its faces together."]}}